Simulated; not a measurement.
{"formula": "Ga2S3", "space_group": "Cm", "property": "Raman spectrum", "method": {"name": "harmonic modes at Γ, from force constants by displacements in r²SCAN+rVV10, and Born charges and Raman tensors by perturbation theory in r²SCAN, with Placzek's formula for a powder's areas at 532 nm and 300 K, off resonance", "program": "The DFT code, with our own scripts for the modes, their symmetries and their areas", "known_error": "In our tests on 40 insulators, half of 110 measured Raman lines were met within 1.4%, and nine in ten within 7%; the line of largest area was the one that is measured strongest in 8 of 10 crystals (whose spectra we took from memory), and no efficiency was set against a measured one."}, "notes": ["Strongest means of largest area. Widths aren't calculated, and a narrow line may stand taller.", "Only a few kinds of bond are examined in naming a mode's motion, so it may also stretch others.", "Stability away from Γ wasn't calculated.", "The remaining notes are on the crystal's structure and ground state.", "The gap in r²SCAN+rVV10 is typically 20 to 30% too narrow, by our tests."], "caution": "Some of these results are doubtful; see the notes after them.", "values": {"lines_allowed_by_symmetry": 27, "strongest_line_cm-1": 252, "strongest_line_percent_of_area": 22, "strongest_line_efficiency_1e-9_per_cm_per_sr": 540, "total_efficiency_1e-9_per_cm_per_sr": 2400, "lines": [{"frequency_cm-1": 63, "symmetry": "A″", "area_percent_of_strongest": 20, "kinetic_energy_and_motion": "S 70%, Ga 30%"}, {"frequency_cm-1": 66, "symmetry": "A″", "area_percent_of_strongest": 25, "kinetic_energy_and_motion": "S 61%, Ga 39%"}, {"frequency_cm-1": 84, "symmetry": "A″", "area_percent_of_strongest": 3, "kinetic_energy_and_motion": "S 71%, Ga 29%"}, {"frequency_cm-1": 84, "symmetry": "A′", "area_percent_of_strongest": 7, "kinetic_energy_and_motion": "Ga 59%, S 41%"}, {"frequency_cm-1": 91, "symmetry": "A′", "area_percent_of_strongest": 25, "kinetic_energy_and_motion": "Ga 70%, S 30%"}, {"frequency_cm-1": 92, "symmetry": "A″", "area_percent_of_strongest": 8, "kinetic_energy_and_motion": "Ga 80%, S 20%"}, {"frequency_cm-1": 101, "symmetry": "A″", "area_percent_of_strongest": 2, "kinetic_energy_and_motion": "Ga 74%, S 26%"}, {"frequency_cm-1": 109, "symmetry": "A′", "area_percent_of_strongest": 17, "kinetic_energy_and_motion": "Ga 65%, S 35%"}, {"frequency_cm-1": 148, "symmetry": "A′", "area_percent_of_strongest": 19, "kinetic_energy_and_motion": "Ga 57%, S 43%"}, {"frequency_cm-1": 152, "symmetry": "A′", "area_percent_of_strongest": 23, "kinetic_energy_and_motion": "Ga 62%, S 38%"}, {"frequency_cm-1": 158, "symmetry": "A′", "area_percent_of_strongest": 47, "kinetic_energy_and_motion": "Ga 58%, S 42%"}, {"frequency_cm-1": 252, "symmetry": "A′", "area_percent_of_strongest": 100, "kinetic_energy_and_motion": "S 70%, Ga 30%"}, {"frequency_cm-1": 262, "symmetry": "A″", "area_percent_of_strongest": 9, "kinetic_energy_and_motion": "S 79%, Ga 21%; stretches Ga–S"}, {"frequency_cm-1": 266, "symmetry": "A′", "area_percent_of_strongest": 10, "kinetic_energy_and_motion": "S 77%, Ga 23%"}, {"frequency_cm-1": 276, "symmetry": "A′", "area_percent_of_strongest": 36, "kinetic_energy_and_motion": "S 79%, Ga 21%"}, {"frequency_cm-1": 293, "symmetry": "A″", "area_percent_of_strongest": 1, "kinetic_energy_and_motion": "S 73%, Ga 27%; stretches Ga–S"}, {"frequency_cm-1": 308, "symmetry": "A′", "area_percent_of_strongest": 10, "kinetic_energy_and_motion": "S 70%, Ga 30%"}, {"frequency_cm-1": 313, "symmetry": "A″", "area_percent_of_strongest": 3, "kinetic_energy_and_motion": "S 80%, Ga 20%; stretches Ga–S"}, {"frequency_cm-1": 321, "symmetry": "A″", "area_percent_of_strongest": 2, "kinetic_energy_and_motion": "S 79%, Ga 21%; stretches Ga–S"}, {"frequency_cm-1": 333, "symmetry": "A′", "area_percent_of_strongest": 4, "kinetic_energy_and_motion": "S 77%, Ga 23%; stretches Ga–S"}, {"frequency_cm-1": 348, "symmetry": "A′", "area_percent_of_strongest": 12, "kinetic_energy_and_motion": "S 83%, Ga 17%; stretches Ga–S"}, {"frequency_cm-1": 354, "symmetry": "A′", "area_percent_of_strongest": 11, "kinetic_energy_and_motion": "S 76%, Ga 24%; stretches Ga–S"}, {"frequency_cm-1": 365, "symmetry": "A′", "area_percent_of_strongest": 7, "kinetic_energy_and_motion": "S 74%, Ga 26%; stretches Ga–S"}, {"frequency_cm-1": 378, "symmetry": "A′", "area_percent_of_strongest": 23, "kinetic_energy_and_motion": "S 71%, Ga 29%; stretches Ga–S"}, {"frequency_cm-1": 408, "symmetry": "A′", "area_percent_of_strongest": 3, "kinetic_energy_and_motion": "S 61%, Ga 39%; stretches Ga–S"}, {"frequency_cm-1": 416, "symmetry": "A′", "area_percent_of_strongest": 4, "kinetic_energy_and_motion": "S 78%, Ga 22%; stretches Ga–S"}, {"frequency_cm-1": 430, "symmetry": "A′", "area_percent_of_strongest": 14, "kinetic_energy_and_motion": "S 73%, Ga 27%; stretches Ga–S"}], "optical_modes_by_where_symmetry_allows_them": {"Raman and infrared": "18A′ + 9A″"}, "mean_electronic_permittivity": 4.93}, "measured": ["Measured on Ga2S3 (γ, F-43m): electronic permittivity 5.8 (298 K, infrared reflectivity)."], "structure": {"cell": {"a": 15.758, "b": 3.666, "c": 8.907, "beta": 114.42}, "sites": [["Ga", "2a", 0, 0, 0], ["Ga", "2a", 0.0603, 0, 0.418], ["Ga", "2a", 0.296, 0, 0.6751], ["Ga", "2a", 0.6419, 0, 0.8133], ["S", "2a", 0.1999, 0, 0.4146], ["S", "2a", 0.2399, 0, 0.8783], ["S", "2a", 0.5289, 0, 0.5553], ["S", "2a", 0.5967, 0, 0.0264], ["S", "2a", 0.8942, 0, 0.7275], ["S", "2a", 0.9368, 0, 0.1767]], "relaxed_in": "r²SCAN+rVV10", "starting_structure": "a calculated one from the Alexandria database"}, "ground_state": {"method": "r²SCAN+rVV10", "program": "dft", "energy_above_hull_meV_per_atom": 21, "magnetic_order": "none"}, "notes_on_the_results": {"notes": ["In the vibration at 252 cm⁻¹, with the largest move of an atom taken as 0.1 Å, the first-order changes of length include −0.03 to +0.06 Å for Ga–S (2.18 to 2.37 Å long, and changing most at 2.33).", "For the three strongest lines, the sites with at least 15% of the kinetic energy are: S4 (32%) and S5 (22%) in the A′ line at 252 cm⁻¹; Ga2 (42%) and S6 (19%) in the A′ line at 158 cm⁻¹; S2 (39%) in the A′ line at 276 cm⁻¹. An element's sites are numbered in the structure's order.", "With a least direct gap of only 1.96 eV in r²SCAN+rVV10, the Raman strengths are rough, and in our test a gap of 1.2 eV gave ZnO the wrong strongest line. They grow fast as a gap narrows, so any error in the gap shows in them, and a laser of 2.33 eV that is near the real gap, or above it, gives other strengths, by resonance.", "Polar modes are given at their transverse frequencies, with only the Raman area that is scattered within about 15 cm⁻¹ of those. Their longitudinal and oblique waves scatter at other frequencies, up to 438 cm⁻¹, and are left out of the lines, the total and the shares.", "The remaining notes are on the crystal's structure and ground state.", "The crystal lies 21 meV per atom above another structure of this formula, a measured one (COD 8101056) in space group Cc."]}, "run_times": {"this_property": ["r²SCAN+rVV10 finite-difference Γ-point phonons with their ground state (10 atoms, 81 k-points): 88 s on 16 vCPUs (AMD EPYC).", "r²SCAN DFPT permittivity and Born charges with their ground state (10 atoms, 81 k-points, further k-points of its own for the field's response): 31 s on 16 vCPUs (AMD EPYC).", "r²SCAN DFPT Raman tensors and χ⁽²⁾ with their ground state (10 atoms, 147 k-points, 400-point k-mesh for the density and further k-points of its own for the field's response): 3.2 min on 16 vCPUs (AMD EPYC).", "Together these used 84 vCPU-minutes."]}}